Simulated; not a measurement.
{"formula": "Pd8Cu2S", "space_group": "Immm", "property": "optical response and colour of a metal", "method": {"name": "r²SCAN", "program": "dft", "known_error": "In our tests on 21 metals, its reflectance near 633 nm missed the measured one by 4 percentage points in the median, but by 19 to 28 in copper, TiN and AuAl₂, and in an earlier test by 38 in VN."}, "notes": ["The spectrum is that of independent particles, without local fields or spin–orbit coupling. The free electrons' damping isn't calculated, but taken as 0.1 eV. The transitions between bands are smeared by 0.1 eV, and their lifetimes, which would smooth peaks and dips, are left out.", "A reflectance is a flat surface's at normal incidence, and the colour is that of its mirror reflection in daylight. They and ε are means over polarisations. The film is free-standing and has that mean ε, and the sunlight is AM1.5G. The sphere is far smaller than the wavelength, and a value for a range is a mean over photon energy.", "The lowest plasmon is taken as the first energy at which ε₁ rises through zero with an ε₂ under 2, or under 5 if that zero is sharp."], "values": {"unscreened_plasma_energy_of_free_electrons_eV": 3.49, "least_unscreened_plasma_energy_over_polarisations_eV": 3.19, "polarisation_of_plasmon_and_onset": "along c", "lowest_plasmon_eV": null, "interband_onset_eV": null, "reflectance_percent": {"450 nm": 55, "550 nm": 56, "633 nm": 59, "650 nm": 60}, "permittivity_at_633_nm": {"ε1": -5.5, "ε2": 18}, "interband_ε2": {"0.5 eV": 93, "0.75 eV": 77, "1 eV": 52, "1.25 eV": 37, "1.5 eV": 25, "2 eV": 18, "3 eV": 12, "5 eV": 5.4}, "plasmonic_quality_−ε1/ε2_at_633_nm": 0.31, "colour_CIELAB": {"L*": 80, "a*": 0, "b*": 2, "C*": 2}, "sunlight_absorbed_by_an_opaque_piece_percent": 36, "daylight_through_a_10_nm_film_percent": 25, "width_of_hyperbolic_range_eV": 0.0, "absorption_of_a_small_sphere_in_water_um2_per_um3": {"400 to 700 nm": 18, "700 to 1350 nm": 4.5}, "mean_interband_ε2_from_800_to_2500_nm": 55}, "structure": {"cell": {"a": 4.447, "b": 5.528, "c": 13.061}, "sites": [["Pd", "4g", 0, 0.2558, 0], ["Pd", "4i", 0, 0, 0.1883], ["Pd", "8l", 0, 0.2422, 0.3642], ["Cu", "4j", 0.5, 0, 0.3147], ["S", "2b", 0, 0.5, 0.5]], "relaxed_in": "r²SCAN", "starting_structure": "a calculated one from the Alexandria database"}, "ground_state": {"method": "r²SCAN", "program": "dft", "energy_above_hull_meV_per_atom": 64, "magnetic_order": "none"}, "notes_on_the_results": {"notes": ["The free electrons' plasma energy is 3.49 eV (3.2 along a, 3.5 along b and 3.8 along c). The plasmon is given for light polarised along c, where the crystal conducts best. That polarisation's ε₁ first rises through zero at 6.64 eV, but with an ε₂ of 2.8 that is too damped to count as a plasmon. With such a loss a zero counts only if its width is under a fifth of its energy, and this one's width is 1.79 eV. That polarisation has no plasmon up to 24 eV.", "For light polarised along c, the ε₂ of the transitions between bands is already over 1 at 0.3 eV, the lowest energy that is looked at, so no onset is given.", "At 633 nm, depending on the polarisation, it reflects 61% along a, 61% along b and 55% along c, a contrast of 6 points.", "The absorption of a small sphere of it in water has no strong, clear peak between 0.5 and 5 eV, but rises to 96 μm² per μm³ by 5 eV. The sphere's plasmon needs ε₁ near −3.5 and a small ε₂.", "From 0.37 eV to 0.74 eV, ε₁ is negative for one polarisation and positive for another, and that is the widest of several such stretches. But to count as hyperbolic it has to be larger in size than ε₂ in both, and no such range is 0.05 eV wide. Within that stretch it comes nearest at 0.48 eV, where ε is 21 + 96i along a, −9.2 + 117i along b and −30 + 99i along c."]}, "run_times": {"this_property": ["r²SCAN single point with independent-particle optics (11 atoms, 432 k-points, 185 bands, k·p interpolation between the k-points): 5.1 min on 4 vCPUs (Intel Xeon)."]}}